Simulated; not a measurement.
{"formula": "La5B2N6", "space_group": "C2/m", "property": "optical response and colour of a metal", "method": {"name": "r²SCAN", "program": "dft", "known_error": "In our tests on 21 metals, its reflectance near 633 nm missed the measured one by 4 percentage points in the median, but by 19 to 28 in copper, TiN and AuAl₂, and in an earlier test by 38 in VN."}, "notes": ["The spectrum is that of independent particles, without local fields or spin–orbit coupling. The free electrons' damping isn't calculated, but taken as 0.1 eV. The transitions between bands are smeared by 0.1 eV, and their lifetimes, which would smooth peaks and dips, are left out.", "A reflectance is a flat surface's at normal incidence, and the colour is that of its mirror reflection in daylight. They and ε are means over polarisations. The film is free-standing and has that mean ε, and the sunlight is AM1.5G. The sphere is far smaller than the wavelength, and a value for a range is a mean over photon energy. The dip is the lowest clear local minimum from 390 to 750 nm, and its place is only rough.", "r²SCAN misplaces the f levels of La, so the transitions from or to them are unreliable.", "The lowest plasmon is taken as the first energy at which ε₁ rises through zero with an ε₂ under 2, or under 5 if that zero is sharp. The strongest peak of energy loss can lie far higher."], "values": {"unscreened_plasma_energy_of_free_electrons_eV": 1.91, "least_unscreened_plasma_energy_over_polarisations_eV": 1.11, "polarisation_of_plasmon_and_onset": "in the direction in which the crystal conducts best", "lowest_plasmon_eV": 0.85, "interband_onset_eV": 0.97, "width_of_clear_window_above_plasmon_eV": 0.11, "reflectance_percent": {"450 nm": 25, "550 nm": 23, "633 nm": 21, "650 nm": 22}, "permittivity_at_633_nm": {"ε1": 6.5, "ε2": 2.9}, "dip_in_reflectance": {"wavelength_nm": 640, "reflectance_percent": 21}, "interband_ε2": {"0.5 eV": 0.0, "0.75 eV": 0.71, "1 eV": 6.4, "1.25 eV": 4.1, "1.5 eV": 3.9, "2 eV": 2.8, "3 eV": 4.1, "5 eV": 6.1}, "colour_CIELAB": {"L*": 55, "a*": -1, "b*": -3, "C*": 3}, "sunlight_absorbed_by_an_opaque_piece_percent": 74, "daylight_through_a_10_nm_film_percent": 67, "width_of_hyperbolic_range_eV": 0.44, "absorption_of_a_small_sphere_in_water_um2_per_um3": {"400 to 700 nm": 7.5, "700 to 1350 nm": 5.1}, "mean_interband_ε2_from_800_to_2500_nm": 3.3}, "structure": {"cell": {"a": 12.56, "b": 3.699, "c": 9.051, "beta": 105.55}, "sites": [["La", "2a", 0, 0, 0], ["La", "4i", 0.3083, 0, 0.1816], ["La", "4i", 0.3751, 0, 0.6256], ["B", "4i", 0.0546, 0, 0.5889], ["N", "4i", 0.0257, 0, 0.7364], ["N", "4i", 0.1707, 0, 0.5825], ["N", "4i", 0.3438, 0, 0.922]], "relaxed_in": "r²SCAN", "starting_structure": "a measured one from the Crystallography Open Database"}, "ground_state": {"method": "r²SCAN", "program": "dft", "energy_above_hull_meV_per_atom": 0, "magnetic_order": "none"}, "notes_on_the_results": {"notes": ["The free electrons' plasma energy is 1.91 eV (2.6 along b, 1.7 at 5° from a and 1.1 nearly perpendicular to the ab plane). The plasmon is given for light polarised in the direction in which the crystal conducts best. With the transitions between bands, the lowest plasmon lies at 0.85 eV, where that polarisation's ε₁ rises through zero and ε₂, with the free electrons' part, is 1.5.", "Up to 8 eV, the mean ε₂ of the transitions between bands has a local peak of 7.0 at 1.1 eV. For light polarised in the direction in which the crystal conducts best, the ε₂ of the transitions between bands first reaches 1 at 0.97 eV. It stays under 1 from the plasmon up to 0.97 eV, which is a clear window of 0.11 eV.", "At 633 nm, by axis, ε is 4.2 + 2.8i at 52° from c, 5.3 + 2.8i along b and 10 + 3.0i at 37° from a. Depending on the polarisation, the reflectance runs from 17 to 29%, a contrast of 12 points.", "Between 0.5 and 5 eV, a small sphere of it in water absorbs with its most prominent peak at 0.74 eV, where its cross-section for each volume is 15 μm² per μm³ and ε is −3.4 + 1.8i for the polarisation that absorbs most. By 5 eV that cross-section has risen further, to 31. The sphere's plasmon needs ε₁ near −3.5 and a small ε₂.", "From 0.35 eV to 0.79 eV the crystal is hyperbolic: ε₁ is negative for one polarisation and positive for another, and in both larger in size than ε₂. The loss matters least at 0.51 eV, where ε is −17 + 5.0i along b and 9.0 + 0.92i nearly perpendicular to the ab plane. Its lower end is set by the positive ε₁, where ε is 2.8 + 2.9i perpendicular to the ab plane. Its upper end is set by the negative ε₁, where ε is −1.4 + 1.5i along b."]}, "run_times": {"this_property": ["r²SCAN single point with independent-particle optics (13 atoms, 400 k-points, 122 empty bands): 13 min on 16 vCPUs (AMD EPYC)."]}}